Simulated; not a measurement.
{"step": "MoOCl2* → MoCl2* + O*", "face": "tetragonal MoSi₂(112)", "about": "Part of a network of reactions for the thermal atomic layer deposition of MoSi2 on itself. The slab was cut from the crystal at rev-vdW-DF2's lattice (a = 3.215, c = 7.867 Å), and is 8.3 Å thick, with its lowest 57% of atoms held and Si outermost. In rev-vdW-DF2 it had the lowest surface energy of 19 endings of 9 low-index faces that aren't polar, each in its smallest cell, at chemical potentials midway between those of the film's equilibria with its two neighbouring solids. In rev-vdW-DF2's tests of this slab with Cl, CO and an adatom, a finer k-mesh than the energies' moved an energy of adsorption by up to 0.02 eV (1.8%), a wider cell (where the site was the same) by 0.03 eV (2.3%), and more held layers by 0.09 eV (7.4%), where the percentages are of those energies' mean size. Its outer atoms shift off their symmetric places, in patterns that lie within 0.02 eV a cell of one another. The film is taken to be this form of the crystal, though it may grow in another, or be amorphous.", "method": "Plane-wave PAW DFT in our DFT code. rev-vdW-DF2 made the structures and vibrations, from starts that learned potentials proposed, and r²SCAN+rVV10, optB88-vdW and RPBE are single points on those structures. optB88-vdW is close kin to rev-vdW-DF2, so their agreement shows little, and RPBE has no dispersion, so it binds large fragments too weakly. A star marks what is adsorbed. Each fragment is alone in its cell on a clean face, where a film that grows is crowded and rough. Energies are electronic, with no zero-point energy unless they say so. The slab is Mo24Si60, with its lowest 48 atoms held, in a cell of 1.24 nm² by 25 Å, with a dipole correction. Its k-mesh is 2×2 shifted for structures and 3×3 for energies, which are extrapolated from a Gaussian smearing of 0.2 eV. Each energy had a search for lower electronic states. rev-vdW-DF2's also tested for a magnet, and the other methods have spin only where it found one. Wavenumbers are with the slab held still, so by the reduced mass the stretch of a bond to one of its atoms is too low, by up to about half where that atom is much the lighter. Reactants and products are each at their lowest found, and apart, from runs that aren't among those timed here. Atoms count as bonded within 1.22 times the sum of their covalent radii plus 0.1 Å, and hollows of different stacking aren't told apart.", "search": "The learned potential PET-MAD began 18 scans and 40 guesses with the bonds half made, and refined the lowest, which it also tried at 24 other places. Another learned potential climbed from 32 copies of the lowest tops. DFT tried 2 of the lowest paths, and a lower one may exist. Moves between sites and conformers are taken to be faster than the step. One calculator jumped between all these structures, which is the likely cause of any warning on its trajectory's energy.", "known_errors": ["Against 15 barriers of small molecules on Ru, Rh, Ir and NiAl, derived from measurements (three are those of functionals that match molecular beams, one of them RPBE), the mean absolute error was 0.41 eV (46% of the mean size) in rev-vdW-DF2, 0.50 (55%) in r²SCAN+rVV10, 0.35 (39%) in optB88-vdW and 0.16 (18%) in RPBE. On average rev-vdW-DF2 put the 7 from the gas 0.56 eV (77%) too low, the 5 splittings on the surface 0.29 eV (31%) too low and the 3 recombinations 0.28 eV (22%) too high. In rev-vdW-DF2, 29 differences between them of over 0.2 eV (0.87 on average) were 58% off, and 86% had the right sign. So rev-vdW-DF2 missed our pass mark (0.2 eV and 25%, with differences under 50% off and 85% right in sign). RPBE met it. Trends between faces are barely tested. No measured case had a halogen, a precursor or a large ligand, or was on Mo or a silicide.", "In all 26 whole reactions that were checked against tabulated enthalpies (of metal halides, carbonyls and RuO₄), all four methods put the way from the gaseous precursor to the film too far uphill, by a mean 1.6 to 1.9 eV a molecule (47% to 57% of the mean size). Their spread doesn't show this error, and how it's shared among the steps is unknown.", "A random 162 steps were searched again on PET-MAD alone, about three times as hard and from another seed. In rev-vdW-DF2 its top was over 0.1 eV lower (about 14% of a typical barrier) in 24, and that much higher in 11. Only 10 of the lower ones were converged saddles that lead to the products, and those were at most 0.5 eV lower.", "As a test of the program alone, VASP made r²SCAN+rVV10 single points on the same structures for 1099 steps of smaller fragments without spin. Its barriers differed from our DFT code's by a mean 0.004 eV (0.6% of their mean size), and by at most 0.03."], "outcome": "The top is a saddle that was converged on DFT's forces, with a negative curvature along its mode. DFT relaxations from its two sides gave the structures before and after it. Those could stop at 0.05 eV/Å, so either may be a shelf and no true minimum.", "top_above_the_reactants_eV": {"rev-vdW-DF2": 0.26, "r²SCAN+rVV10": 0.33, "optB88-vdW": 0.28, "RPBE": 0.26, "range": "0.07 eV, 25% of their mean size (0.07 eV without RPBE)"}, "reaction_energy_eV": {"rev-vdW-DF2": -0.62, "r²SCAN+rVV10": -0.61, "optB88-vdW": -0.62, "RPBE": -0.72, "range": "0.11 eV, 17% of their mean size (0.01 eV without RPBE)", "signs": "agree"}, "rates": {"about": "By transition-state theory, at kT/h over the highest in free energy of the top and the two sides, with no tunnelling, diffusion or count of equivalent paths. Where two fragments meet, a constant is per site, and is to be multiplied by both coverages. The adsorbate's atoms vibrate harmonically on a rigid slab, with imaginary modes and those under 50 cm⁻¹ raised to that, which understates the entropy of what is loosely bound.", "°C": [200, 300, 400], "forward": {"rev-vdW-DF2_zero_point_change_to_the_top_eV": -0.02, "rev-vdW-DF2_prefactor_over_the_top_at_300_°C_per_s": "2.9e+12", "log10_rate_constant_per_s": {"rev-vdW-DF2": [9.9, 10.4, 10.7], "r²SCAN+rVV10": [9.1, 9.7, 10.1], "optB88-vdW": [9.7, 10.2, 10.6], "RPBE": [9.9, 10.3, 10.7], "range": [0.8, 0.7, 0.6], "range_without_RPBE": [0.8, 0.7, 0.6]}}, "backward": {"rev-vdW-DF2_zero_point_change_to_the_top_eV": -0.02, "rev-vdW-DF2_prefactor_over_the_top_at_300_°C_per_s": "5.8e+12", "log10_rate_constant_per_s": {"rev-vdW-DF2": [3.6, 5.2, 6.4], "r²SCAN+rVV10": [2.9, 4.6, 5.9], "optB88-vdW": [3.5, 5.1, 6.3], "RPBE": [2.5, 4.3, 5.6], "range": [1.1, 0.9, 0.8], "range_without_RPBE": [0.7, 0.6, 0.5]}}}, "in_rev-vdW-DF2": {"apart": {"MoOCl2*": "Mo to 2 Mo and 4 Si; Cl to 1 Si; O to 1 Mo and 1 Si", "MoCl2*": "Mo to 2 Mo and 5 Si; Cl to 1 Si (×2)", "O*": "O to 1 Mo and 2 Si"}, "along_the_path": {"before": {"eV_against_the_top_on_the_structures_mesh": -0.1, "parting_Mo1–O4_Å": 2.06, "bonded": "Mo to 2 Mo and 5 Si; Cl to 1 Si (×2); O to 1 Mo and 1 Si"}, "top": {"eV_against_the_top_on_the_structures_mesh": 0.0, "parting_Mo1–O4_Å": 2.26, "bonded": "Mo to 2 Mo and 5 Si; Cl to 1 Si (×2); O to 1 Mo and 2 Si"}, "after": {"eV_against_the_top_on_the_structures_mesh": -0.49, "parting_Mo1–O4_Å": 3.0, "bonded": "Mo to 2 Mo and 5 Si; Cl to 1 Si (×2); O to 1 Mo and 2 Si"}}, "at_the_top": {"bonds_to_the_slab_Å": {"Mo1–Si(s)": [2.47, 2.52, 2.53, 2.53, 2.67], "Mo1–Mo(s)": [3.06, 3.25], "Cl2–Si(s)": [2.27], "Cl3–Si(s)": [2.23], "O4–Si(s)": [1.72, 2.28], "O4–Mo(s)": [2.22]}, "own_bonds_Å": {"Mo1–Cl2": 2.57, "Mo1–Cl3": 2.58, "Mo1–O4": 2.26}, "bader_charge_e": -2.15, "bader_charges_e": {"Mo1": 0.55, "Cl2": -0.65, "Cl3": -0.66, "O4": -1.39}, "work_function_eV": {"clean": 4.58, "with_it": 4.74}, "d_band_centre_of_the_bonded_atoms_when_clean_eV": -0.28, "largest_move_of_a_slab_atom_Å": 0.32, "wavenumbers_cm-1": "97i 87 91 111 130 186 189 205 263 290 354 548", "structure_Å": "Mo1 0.00 0.00 0.68; Cl2 -1.85 0.74 2.31; Cl3 0.75 -1.90 2.27; O4 2.13 0.73 0.52; Si(s) -0.08 0.10 -1.78; Mo(s) -0.90 2.52 -1.17; Mo(s) 2.34 -0.70 -1.16; Si(s) -1.65 -1.55 -0.45; Si(s) 1.41 1.97 -0.43; Si(s) -2.30 0.86 0.09; Si(s) 0.78 -2.33 0.08; Si(s) 4.36 0.70 0.04"}}, "run_times": ["a search for a fragment's poses with the learned potential PET-MAD (88 atoms): 473 s on 16 vCPUs (AMD EPYC).", "a search for a step's saddles with the learned potential PET-MAD (88 atoms): 562 s on 16 vCPUs (AMD EPYC).", "rev-vdW-DF2 search for a saddle and its ends in our DFT code, with the learned potential PET-MAD choosing the steps (88 atoms): 802 s on 16 vCPUs (AMD EPYC).", "rev-vdW-DF2 relaxation of a slab in our DFT code (84 atoms): 23 s on 16 vCPUs (AMD EPYC).", "rev-vdW-DF2 single point on a slab in our DFT code, with a search for lower electronic states, 3 runs (84 to 88 atoms): 16 to 346 s each on 16 vCPUs (AMD EPYC).", "r²SCAN+rVV10 single point on a slab in our DFT code, with a search for lower electronic states, 2 runs (84 to 88 atoms): 92 to 141 s each on 16 vCPUs (AMD EPYC).", "optB88-vdW single point on a slab in our DFT code, with a search for lower electronic states, 2 runs (84 to 88 atoms): 29 to 59 s each on 16 vCPUs (AMD EPYC).", "RPBE single point on a slab in our DFT code, with a search for lower electronic states, 2 runs (84 to 88 atoms): 40 to 41 s each on 16 vCPUs (AMD EPYC).", "searches for saddles and their ends with a learned potential, and not DFT (88 atoms): 25 s on one shared H100.", "rev-vdW-DF2 force constants of an adsorbate by finite differences in our DFT code (88 atoms): 628 s on 16 vCPUs (AMD EPYC)."]}